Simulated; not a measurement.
{"guest": "Pt", "face": "ZrSi₂(021)", "about": "Pt in place of Si, from the face inwards. That bears on whether it gathers at the face of a growing film of ZrSi2, or is buried in it. The face was cut from the crystal with a = 3.70, b = 14.79, c = 3.67 Å, with Si outermost.", "method": "Plane-wave PAW DFT in VASP 6.6.1, with its usual datasets at 450 eV. rev-vdW-DF2 made the structures, from the proposals of the learned potential PET-MAD. RPBE, BEEF-vdW and r²SCAN+rVV10 are single points on those, with all lengths scaled to each one's own lattice. The face is an ideal one, in a small cell with no other defect, and energies are electronic unless they say otherwise. The slab is Zr16Si32, 12.2 Å thick with its lowest 16 atoms held, in a cell of 0.61 nm² by 25.7 Å. Its k-mesh is 3×3 for structures and 4×5 shifted for energies, which are extrapolated from a Gaussian smearing of 0.2 eV, and have a dipole correction. The slab's runs have no spin, and each state was tested for a magnet from one start in rev-vdW-DF2. Against rev-vdW-DF2's, lengths are +0.7% in RPBE, +0.0% in BEEF-vdW, -0.2% in r²SCAN+rVV10. The guest is counted from solid Pt, and the atom that it replaces from solid Si, which needn't be in equilibrium with this compound.", "search": "One Si atom was replaced in each of 4 of its planes, which belong to 2 unlike sublattices. Energies are compared within each. At each site, PET-MAD relaxed 32 starts up to 1.5 Å off the site, and DFT the lowest one or two that stayed within 2.4 Å of it and left the other atoms on theirs. Any structure in which whole planes of the film had slid was set aside, even if lower, since these values are for the unfaulted film. The guest may be lower between the atoms, on top of the face, or where a neighbour has filled the site, none of which is sought here, and nor is any barrier.", "known_errors": ["Our check against measurements, mostly quoted ones, had only lone atoms in pure metals, with no halogen and only two on a lattice site. It added the interstitials' zero-point energies. For the deepest H's energy against the enthalpy of solution in the bulk, in 14 cases (H), rev-vdW-DF2 was off by a mean 0.11 eV (24% of their mean size), and by 21% in the changes between them, which met our mark. The first figure is 42% in RPBE, 52% in BEEF-vdW and 23% in r²SCAN+rVV10. For the face's state against the deepest, beside the enthalpy of segregation, in 15 cases (C, S, Si and H), rev-vdW-DF2 was off by a mean 0.29 eV (23% of their mean size), and by 56% in the changes between them, which missed our mark. The first figure is 25% in RPBE, 25% in BEEF-vdW and 30% in r²SCAN+rVV10. Those on a lattice site were off by 0.70 eV (50%) and 0.75 eV (79%), against measurements that we had marked beforehand as weak.", "In random samples, the differences between a case's states and tops moved by a mean 0.01 eV (1% of their mean size) and at most 0.10 eV, in 174 cases, with two more k-points each way in rev-vdW-DF2. Lone atoms' formation energies then moved by a mean 0.01 eV (1% of their mean size) and at most 0.14 eV, in 171 cases. The Bader charges' grid wasn't tested.", "Our DFT code, a second code with its own datasets, differed on the energies between states and tops by a mean 0.02 eV (1% of their mean size) and at most 0.14 eV, in 122 cases, and in r²SCAN+rVV10 by a mean 0.02 eV (1% of their mean size) and at most 0.15 eV, in 122 cases. It didn't repeat the formation energies.", "On lattice sites, a larger slab moved those differences in rev-vdW-DF2 by a mean 0.11 eV (13% of their mean size) and at most 0.53 eV, in 18 cases, and the formation energies by a mean 0.09 eV (5% of their mean size) and at most 0.59 eV, in 20 cases.", "Between the atoms, a larger slab moved those differences in rev-vdW-DF2 by a mean 0.08 eV (4% of their mean size) and at most 0.37 eV, in 9 cases, and the formation energies by a mean 0.05 eV (4% of their mean size) and at most 0.20 eV, in 9 cases.", "With three times the starts, on the same potential, 1 of 119 states and 1 of 15 tops were new or over 0.05 eV lower."], "sites": [{"site_under_the_outermost_atoms_Å": 0.0, "sublattice": "A", "the_guest_lies": "in the site", "formation_energy_eV": {"rev-vdW-DF2": 0.12, "RPBE": -0.12, "BEEF-vdW": -0.13, "r²SCAN+rVV10": 0.13, "range": "0.26 eV, 208% of their mean size", "signs": "differ"}, "energy_over_that_at_5.6_Å_eV": {"rev-vdW-DF2": -0.28, "RPBE": -0.42, "BEEF-vdW": -0.57, "r²SCAN+rVV10": -0.23, "range": "0.34 eV, 91% of their mean size", "signs": "agree"}, "in_rev-vdW-DF2": {"move_off_the_site_Å": 0.16, "height_over_the_clean_face's_outermost_atoms_Å": 0.06, "nearest_neighbours_Å": {"Si": [2.4], "Zr": [2.82, 2.84, 2.92, 2.92]}, "bader_charge_e": -1.18, "largest_move_of_a_film_atom_Å": 0.06, "it_and_its_neighbours_Å": "Pt 0.00 0.00 0.06; Si -0.39 -0.09 -2.31; Zr 1.17 2.18 -1.30; Zr 1.99 -1.50 -1.30; Zr -2.31 1.38 -1.08; Zr -1.48 -2.24 -1.09"}}, {"site_under_the_outermost_atoms_Å": 0.4, "sublattice": "B", "the_guest_lies": "beside or over the vacancy, rather than in it", "formation_energy_eV": {"rev-vdW-DF2": -1.07, "RPBE": -1.37, "BEEF-vdW": -1.11, "r²SCAN+rVV10": -1.52, "range": "0.45 eV, 36% of their mean size", "signs": "agree"}, "energy_over_that_at_5.3_Å_eV": {"rev-vdW-DF2": -1.02, "RPBE": -1.23, "BEEF-vdW": -1.05, "r²SCAN+rVV10": -1.43, "range": "0.41 eV, 35% of their mean size", "signs": "agree"}, "in_rev-vdW-DF2": {"move_off_the_site_Å": 1.77, "height_over_the_clean_face's_outermost_atoms_Å": -2.18, "nearest_neighbours_Å": {"Si": [2.31, 2.31, 2.34, 2.39], "Zr": [2.92, 2.97, 2.97, 3.08, 3.08]}, "bader_charge_e": -2.18, "largest_move_of_a_film_atom_Å": 0.36, "it_and_its_neighbours_Å": "Pt 0.00 0.00 -2.18; Si 1.19 -1.92 -1.71; Si 0.26 2.25 -1.71; Si -1.98 -0.45 -3.33; Si 1.67 0.38 -3.84; Zr 2.64 0.61 -1.10; Zr -2.46 1.39 -1.28; Zr -1.65 -2.30 -1.25; Zr 0.08 -1.88 -4.62; Zr -0.74 1.74 -4.61"}}, {"site_under_the_outermost_atoms_Å": 5.3, "sublattice": "B", "the_guest_lies": "in the site", "formation_energy_eV": {"rev-vdW-DF2": -0.06, "RPBE": -0.14, "BEEF-vdW": -0.06, "r²SCAN+rVV10": -0.09, "range": "0.08 eV, of values near zero", "signs": "agree"}, "in_rev-vdW-DF2": {"move_off_the_site_Å": 0.04, "height_over_the_clean_face's_outermost_atoms_Å": -5.32, "nearest_neighbours_Å": {"Si": [2.55, 2.55, 2.57, 2.57], "Zr": [2.85, 2.88, 2.88, 2.89]}, "bader_charge_e": -1.25, "largest_move_of_a_film_atom_Å": 0.1, "it_and_its_neighbours_Å": "Pt 0.00 0.00 -5.32; Si -1.17 1.58 -3.70; Si -0.38 -1.94 -3.70; Si 0.41 1.96 -6.92; Si 1.21 -1.61 -6.92; Zr -1.06 -0.24 -7.95; Zr -2.72 -0.61 -4.58; Zr 1.48 2.26 -4.31; Zr 2.30 -1.42 -4.30"}}, {"site_under_the_outermost_atoms_Å": 5.6, "sublattice": "A", "the_guest_lies": "in the site", "formation_energy_eV": {"rev-vdW-DF2": 0.4, "RPBE": 0.3, "BEEF-vdW": 0.44, "r²SCAN+rVV10": 0.35, "range": "0.14 eV, 38% of their mean size", "signs": "agree"}, "in_rev-vdW-DF2": {"move_off_the_site_Å": 0.06, "height_over_the_clean_face's_outermost_atoms_Å": -5.57, "nearest_neighbours_Å": {"Si": [2.4, 2.41], "Zr": [2.79, 2.79, 2.8, 2.8, 2.97, 2.97]}, "bader_charge_e": -1.66, "largest_move_of_a_film_atom_Å": 0.16, "it_and_its_neighbours_Å": "Pt 0.00 0.00 -5.57; Si 2.11 0.47 -6.61; Si 0.53 0.12 -3.23; Zr -1.11 -2.18 -4.24; Zr -1.94 1.51 -4.25; Zr 0.57 -1.81 -7.63; Zr -0.26 1.88 -7.63; Zr 1.62 2.28 -4.58; Zr 2.44 -1.37 -4.57"}}], "run_times": ["rev-vdW-DF2 single points on a crystal at several volumes in VASP, 3 runs (1 to 6 atoms): 353 to 877 s each on 16 vCPUs (AMD EPYC, Intel Xeon).", "RPBE single points on a crystal at several volumes in VASP, 3 runs (1 to 6 atoms): 21 to 248 s each on 16 vCPUs (AMD EPYC, Intel Xeon).", "BEEF-vdW single points on a crystal at several volumes in VASP, 3 runs (1 to 6 atoms): 395 to 932 s each on 16 vCPUs (AMD EPYC, Intel Xeon).", "r²SCAN+rVV10 single points on a crystal at several volumes in VASP, 3 runs (1 to 6 atoms): 132 to 2,069 s each on 16 vCPUs (AMD EPYC).", "a search with the learned potential PET-MAD, 5 runs (48 atoms): 36 to 64 s each on 16 vCPUs (AMD EPYC).", "rev-vdW-DF2 relaxation of a slab in VASP, with the learned potential PET-MAD choosing the steps, 8 runs (48 atoms): 374 to 743 s each on 16 vCPUs (AMD EPYC, Intel Xeon).", "rev-vdW-DF2 single point on a slab in VASP, with Bader's charges by critic2, 5 runs (48 atoms): 431 to 565 s each on 16 vCPUs (AMD EPYC, Intel Xeon).", "RPBE, BEEF-vdW and r²SCAN+rVV10 single points on a slab in VASP, 5 runs (48 atoms): 1,363 to 2,967 s each on 16 vCPUs (AMD EPYC, Intel Xeon).", "rev-vdW-DF2 test for spin in VASP, 5 runs (48 atoms): 707 to 1,251 s each on 16 vCPUs (AMD EPYC)."]}